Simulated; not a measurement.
{"formula": "MgCdO2", "space_group": "R-3m", "property": "point defect", "of": {"defect": "Mg vacancy"}, "method": {"name": "r²SCAN supercell at one k-point, searched from several starting structures in PBEsol, corrected for its size, and set against HSE06's band edges", "program": "VASP 6.6.1, with our DFT code for the band edges and the permittivity, and pydefect 0.10.1 for the correction", "known_error": "This sort of defect wasn't checked systematically, but donors' levels deeper than 0.1 eV were 0.4 eV from measured ones on average, and anion vacancies' 0.6 eV, and localised holes were up to 0.8 eV too deep; formation energies were 0.5 eV off for Schottky and Frenkel pairs, nearly all in halides, and a like calculation of neutral oxygen vacancies was 0.8 eV off."}, "notes": ["Charges from +4 to −2 were calculated, in a supercell of 72 atoms whose images lie 9.5 Å apart. There, at one mean-value k-point, away from Γ, VASP relaxed 31 defect structures with PBEsol, and then, with r²SCAN, the best at each charge that the defect held. A relaxation stops, often at its first step in the second functional, once it is predicted to gain under 4 meV more in the first or 8 meV in the second, and that gain is counted. One that runs out of steps may have up to 50 meV left. The size correction (after Kumagai and Oba) uses a static permittivity of 13.5 to 14.9 by axis.", "At a charge of 0 or above, the vacancy's holes can bond the anions around it in many ways. So further starting structures brought those anions together, or moved one towards the empty site. The most promising new structures, if any, were also relaxed in r²SCAN, and count where it finds them clearly lower. A still lower one isn't ruled out.", "The remaining notes are on the crystal's structure and ground state.", "The gap of an oxide of Zn, Cd, In or tetravalent Sn in r²SCAN is often half the real one."], "caution": "Some of these results are doubtful; see the notes after them.", "structure": {"cell": {"a": 3.139, "c": 15.717}, "sites": [["Mg", "3a", 0, 0, 0], ["Cd", "3b", 0, 0, 0.5], ["O", "6c", 0, 0, 0.2604]], "relaxed_in": "r²SCAN", "starting_structure": "a calculated one from the Open Quantum Materials Database"}, "values": {"host_band_gap_eV": 2.93, "stable_charges": [2, -1, -2], "transition_levels": [{"charges": "+2/-1", "above_valence_band_eV": null, "below_conduction_band_eV": null}, {"charges": "-1/-2", "above_valence_band_eV": 1.1, "below_conduction_band_eV": 1.83, "kind": "hole localised at the defect"}], "formation_energy_with_fermi_level_at_valence_band_top_eV": {"+4": 4.05, "+2": 3.05, "0": 4.67, "-1": 4.74, "-2": 5.84}, "formation_energy_with_fermi_level_in_mid_gap_eV": 2.91, "growth_for_these_energies": {"favours_the_defect": "most", "chemical_potentials_from_elements_at_0_K_eV": {"Mg": -4.85}, "in_equilibrium_with": ["the phases into which the crystal would decompose, in its place", "O₂ gas at 1000 K and 1 bar", "solid MgO from the Materials Project"]}, "opposite_growth": {"chemical_potentials_from_elements_at_0_K_eV": {"Mg": -3.43}, "in_equilibrium_with": ["the phases into which the crystal would decompose, in its place", "elemental Cd", "solid CdO from the Materials Project", "solid MgO from the Materials Project"], "adds_to_formation_energy_eV": 1.41}, "unpaired_electrons": {"+2": 0, "-1": 1, "-2": 0}}, "ground_state": {"method": "r²SCAN", "program": "our DFT code", "energy_above_hull_meV_per_atom": 59, "magnetic_order": "none"}, "notes_on_the_results": {"notes": ["Aligned by the mean electrostatic potential, HSE06's valence-band top lies 0.76 eV below r²SCAN's, and its conduction-band bottom 0.13 eV above r²SCAN's, whose gap is 2.04 eV with the supercell's settings. Unless it is said below, a deep level stays put while those edges move, so its depth changes by that edge's shift.", "The level (+2/−1) isn't settled, since if the localised hole comes out too deep, it comes out too near the valence band. The crossing (+2/−2) doesn't depend on that, and lies 0.70 eV above the valence-band top. At the level (−1/−2) the hole is localised on a single O (one with 3 Cd and 2 Mg neighbours). Its energy is taken from the orbital that it empties, in the distorted cell with that orbital filled, since r²SCAN would spread it out, and moves with the valence-band top from r²SCAN to HSE06. In our tests holes that spread this far over their neighbours came out 0.2 to 0.3 eV too deep in a cell of the usual size.", "At a charge of −2, its 6 nearest O (at first 2.14 Å away) move about 0.2 Å outwards. At a charge of +2, one O atom nearby moves 1.7 Å towards the site, and then has 2 O at 1.49 Å. At a charge of −1 the defect has the localised hole. 46% of its orbital is on one O, with 14% on one Cd and 7% on another O nearby. The first O's 2 bonds to Mg, of 2.10 Å, lengthen by 0.05 Å, and its 3 bonds to Cd, of 2.21 to 2.29 Å, change by between −0.02 and +0.08 Å.", "At a charge of 0 it or the atoms near it can rearrange, but the best such structure that was found misses being stable by 0.50 eV where it comes nearest: its 6 nearest O (at first 2.14 Å away) move by up to 0.3 Å outwards and 0.5 Å inwards, and two O have formed a bond of 1.55 Å.", "These energies put the crystal 59 meV per atom above its competing phases of other formulas, so it is taken as level with them, which narrows the chemical potentials' range or fixes them.", "The following capture's numbers are only for information, and aren't settled, since the carrier is loosely trapped, and in GaN such a one's emission came out 0.8 eV too low. At a charge of −1 the defect can capture an electron from the conduction-band bottom, which frees 1.83 eV. The atoms then move, by 1.4 amu^½ Å in mass-weighted distance, and give 0.67 eV to phonons, so the emission peaks at 1.16 eV. Of that relaxation, 0.36 eV is the correction for the cell's size, mostly for the ions' polarisation beyond it. The motion and its forces are only those within the cell. By the forces that set off that motion, the phonons' mean energy is 56 meV, and so the Huang–Rhys factor is 12. That makes the band 0.46 eV wide at half its height in the cold, and 0.51 eV at 300 K. The two states' parabolas cross 0.50 eV up, which is the classical barrier to capture without light. Any error in HSE06's gap passes into these energies.", "Whether the perfect crystal traps a hole as deeply isn't known.", "These numbers aren't settled, and are only for information. Counted from the valence-band top, the runs put the level (+2/−1) at 0.56 eV.", "With the Fermi level at the valence-band top, the formation energy is 4.19 eV at a charge of +3. By these runs that charge is never stable, and in a larger cell the defect may not keep it.", "O₂ is taken as no richer than at 1000 K and 1 bar, and all else is at 0 K. With the Fermi level less than 0.01 eV below the conduction-band bottom its energy is below zero, so it would form until it had pushed the Fermi level back. No growth is in equilibrium with so unstable a crystal. Its own atoms' chemical potentials are on average 0.06 eV higher than those that are used, and one element's may be many times that, which would shift the formation energies, but not the levels.", "Only the nearest neighbours are listed, so longer bonds may be left out. HSE06 often makes so wide a gap too narrow, by a few tenths of an eV or, in the widest, by over 2 eV, so levels may lie further from one edge or both than is given, and one just inside the true gap may be missed. The edges' error also passes into the formation energies of charged states, and of those with a shallow or localised carrier."]}, "run_times": {"this_property": ["Our DFT code, r²SCAN single point (4 atoms, 256 k-points): 2 s on 4 vCPUs (Intel Xeon 6975P-C).", "Our DFT code, HSE06 single point with band energies (4 atoms, 256 k-points, bands at 2 k-points): 16 s on 16 vCPUs (AMD EPYC).", "Our DFT code, r²SCAN single point with band energies (4 atoms, 500 k-points, bands at 4 k-points): 9 s on 4 vCPUs (Intel Xeon Platinum 8124M).", "Our DFT code, r²SCAN DFPT Γ-point phonons, permittivity and Born charges with their ground state (4 atoms, 432 k-points, further k-points of its own for the field's response): 20 s on 4 vCPUs (Intel Xeon 6975P-C).", "pydefect, finite-size charge corrections, 34 runs: 2 to 3 s each on 4 vCPUs, summing to 76 s.", "Its runs, timed or not, include those on the perfect crystal, and any on an element, but not those behind its hull of competing phases."]}}